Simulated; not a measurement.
{"material": "LaSc₀.₇₅In₀.₂₅O₃/KTa₀.₅Nb₀.₅O₃ on KTa₀.₇₅Sb₀.₂₅O₃(001)", "family": "junctions of perovskite oxides", "design": {"substrate": "KTa0.75Sb0.25O3", "face": "001", "first": "LaSc0.75In0.25O3", "second": "KTa0.5Nb0.5O3"}, "junction": "LaSc₀.₇₅In₀.₂₅O₃/KTa₀.₅Nb₀.₅O₃ on KTa₀.₇₅Sb₀.₂₅O₃(001)", "structure": "perovskite", "substrate": "KTa₀.₇₅Sb₀.₂₅O₃", "face": "(001)", "method": {"program": "dft", "version": "0.2.0 for most permittivities and relaxations of superlattices", "settings": "PAW at 520 eV. Each layer is relaxed in r²SCAN as a strained bulk crystal. Its band edges are those of a dielectric-dependent hybrid, which is PBE0 with its share of exact exchange set once to the inverse of the layer's electronic permittivity in r²SCAN. r²SCAN adds the shifts from a finer k-mesh and from spin–orbit coupling. The potentials at the atoms of an r²SCAN superlattice line up the two layers, whose middles are held while the interfaces relax, and the barriers are the mean of its two interfaces'."}, "check_against_measurements": {"summary": "The barrier for holes was compared with five measured junctions (Schafranek et al., 2011; Treske et al., 2015; Baniecki et al., 2017; Kim et al., 2019; Hoffmann et al., 2026), which are too few for a verdict. Two of the five are photoemission values that their authors think 0.3 and 0.4 eV too small, and two more junctions were left out since laboratories disagree. Its mean error was 0.58 eV in a value, more than the measured values' mean size of 0.34 eV, and 0.43 eV in a change between two junctions, which beats predicting no change (0.73 eV) only through one of the five. Two barriers calculated as 1.1 eV were measured as 0.16 and 0.30 eV, and one calculated as −0.54 eV as 0.15 eV. HSE06, which hadn't been chosen beforehand, did better on the same five, with 0.37 eV in a value and 0.16 eV in a change. The barrier for electrons did worse than predicting no change, with a mean error of 1.2 eV on six junctions, whose values were derived from valence offsets and gaps, or from tunnelling fits that their authors call underestimates (Kim et al., 2017 and 2019; Cho et al., 2021). Alloys and the gaps are unchecked.", "properties": {"barrier for holes": {"bar": "missed, with too few cases, an error in a change of 0.43 eV, against a bar of 0.35 and 0.73 for predicting no change, and an error in a value of 0.58 eV, against a bar of 0.17", "least_change_taken_as_resolved": "0.75 eV"}}, "failed": {"barrier for electrons": "an error in a change of 0.83 eV, against a bar of 0.13 and 0.27 for predicting no change"}}, "warnings": "An alloy is one small ordered cell, the interfaces are undoped, and the atoms don't vibrate. Whether a layer could be grown, or would relax its strain, separate or take another structure, is untested. Each bulk layer keeps a centre of inversion, so a ferroelectric is calculated unpolarised. The superlattice's free planes can polarise. In five junctions with a titanate, barring their moves in the plane changed the r²SCAN line-up by up to 0.05 eV. Relaxed in the DFT code's r²SCAN, eleven alloys' lattice constants lay from 0.1% below to 0.8% above the interpolated ones, so an alloy's strains can be out by that much. Two B cations in equal amounts are in rock-salt order, whose gap may be far from a random alloy's. The layers share an AO plane at one interface and a BO₂ plane at the other, and the barriers are the mean of the two. Those planes leave no charge even where the cations' valences differ, so any electron gas is left out.", "definitions": "The barrier for electrons is the second layer's conduction edge less the first's, and that for holes is the first's valence edge less the second's. Of the four methods, the last is the result, and the only one that the check against measurements speaks of. The substrate only sets the lattice in the plane. Strain is positive under tension, against a lattice that in an alloy is interpolated linearly between calculated ones.", "barriers_from_the_first_layer_into_the_second_eV": {"r²SCAN": {"electrons": -2.694, "holes": 0.293}, "HSE06": {"electrons": -3.161, "holes": 0.293}, "dielectric-dependent hybrid": {"electrons": -3.187, "holes": 0.12}, "that hybrid with spin–orbit coupling": {"electrons": -3.275, "holes": 0.121}}, "calculated_alignment": "staggered (type II)", "layers": [{"material": "LaSc₀.₇₅In₀.₂₅O₃", "is_an_ordered_model_of_an_alloy": true, "strains_along_the_cell_vectors_in_the_plane_percent": [-2.17, -2.17], "principal_strains_in_the_plane_percent": [-2.17, -2.17], "strain_along_the_growth_percent": 1.96, "mean_bonds_A": {"In–O": 2.141, "Sc–O": 2.089}, "mean_B_O_B_angles_degrees": {"in the plane": 147.1, "across the plane": 149.3}, "electronic_permittivity_r2scan": 4.58, "share_of_exact_exchange": 0.218, "orbitals_of_the_edges_r2scan": {"valence": {"O 2p": 0.936, "In 4d": 0.022, "La 5p": 0.014, "La 5d": 0.014, "La 4f": 0.006}, "conduction": {"O 2p": 0.032, "Sc 3d": 0.586, "La 5d": 0.087, "La 4f": 0.293}}, "gap_eV": {"r²SCAN": 4.651, "HSE06": 6.035, "dielectric-dependent hybrid": 6.455, "that hybrid with spin–orbit coupling": 6.458}, "structure_before_relaxing_A": {"symbols": ["O", "O", "O", "O", "O", "O", "O", "O", "O", "O", "O", "O", "In", "Sc", "Sc", "Sc", "La", "La", "La", "La"], "cell": [[5.634, 0.0, 0.0], [0.0, 5.634, 0.0], [0.0, 0.0, 8.25295]], "positions": [[1.26765, 1.54935, -0.20631], [4.08465, 1.26765, 0.20631], [1.54935, 4.36635, -0.20631], [4.36635, 4.08465, 0.20631], [0.281719, 0.0, 2.063238], [2.535281, 2.817, 2.063238], [1.26765, 1.54935, 4.332785], [4.08465, 1.26765, 3.920165], [1.54935, 4.36635, 4.332785], [4.36635, 4.08465, 3.920165], [-0.281719, 0.0, 6.189713], [3.098719, 2.817, 6.189713], [0.0, 0.0, 0.0], [2.817, 2.817, 0.0], [0.0, 0.0, 4.126475], [2.817, 2.817, 4.126475], [2.817, 0.0, 2.063238], [0.0, 2.817, 2.063238], [2.817, 0.0, 6.189713], [0.0, 2.817, 6.189713]]}, "structure_after_relaxing_A": {"symbols": ["O", "O", "O", "O", "O", "O", "O", "O", "O", "O", "O", "O", "In", "Sc", "Sc", "Sc", "La", "La", "La", "La"], "cell": [[5.634, 0.0, 0.0], [-0.0, 5.634, 0.0], [-0.011237, -0.009896, 8.304543]], "positions": [[1.141109, 1.699392, 7.846295], [3.921492, 1.148653, 0.467625], [1.701271, 4.475451, 7.836917], [4.481654, 3.924712, 0.458247], [0.54888, 0.157297, 2.121284], [2.271835, 2.972541, 2.079652], [1.14925, 1.663045, 4.589785], [3.964272, 1.14737, 3.721462], [1.658491, 4.476734, 4.583081], [4.473513, 3.961058, 3.714758], [5.073883, -0.167193, 6.183259], [3.350928, 2.651563, 6.224891], [-0.0, -0.0, -0.0], [2.817, 2.817, -0.0], [-0.005618, -0.004948, 4.152271], [2.811382, 2.812052, 4.152271], [2.881638, -0.228875, 2.097737], [-0.067614, 2.58997, 2.094042], [2.741125, 0.218978, 6.206806], [0.056377, 3.034134, 6.210501]]}}, {"material": "KTa₀.₅Nb₀.₅O₃", "is_an_ordered_model_of_an_alloy": true, "strains_along_the_cell_vectors_in_the_plane_percent": [-0.23, -0.23], "principal_strains_in_the_plane_percent": [-0.23, -0.23], "strain_along_the_growth_percent": 0.1, "mean_bonds_A": {"Ta–O": 1.993, "Nb–O": 1.996}, "mean_B_O_B_angles_degrees": {"in the plane": 180.0, "across the plane": 180.0}, "electronic_permittivity_r2scan": 5.3, "share_of_exact_exchange": 0.189, "orbitals_of_the_edges_r2scan": {"valence": {"O 2p": 1.0}, "conduction": {"Ta 5d": 0.425, "Nb 4d": 0.57}}, "gap_eV": {"r²SCAN": 2.25, "HSE06": 3.167, "dielectric-dependent hybrid": 3.388, "that hybrid with spin–orbit coupling": 3.304}, "structure_before_relaxing_A": {"symbols": ["O", "O", "O", "O", "O", "O", "O", "O", "O", "O", "O", "O", "Ta", "Nb", "Nb", "Ta", "K", "K", "K", "K"], "cell": [[5.634, 0.0, 0.0], [0.0, 5.634, 0.0], [0.0, 0.0, 7.997051]], "positions": [[1.26765, 1.54935, -0.199928], [4.08465, 1.26765, 0.199928], [1.54935, 4.36635, -0.199928], [4.36635, 4.08465, 0.199928], [0.281698, 0.0, 1.999263], [2.535302, 2.817, 1.999263], [1.26765, 1.54935, 4.198453], [4.08465, 1.26765, 3.798598], [1.54935, 4.36635, 4.198453], [4.36635, 4.08465, 3.798598], [-0.281698, 0.0, 5.997788], [3.098698, 2.817, 5.997788], [0.0, 0.0, 0.0], [2.817, 2.817, 0.0], [0.0, 0.0, 3.998526], [2.817, 2.817, 3.998526], [2.817, 0.0, 1.999263], [0.0, 2.817, 1.999263], [2.817, 0.0, 5.997788], [0.0, 2.817, 5.997788]]}, "structure_after_relaxing_A": {"symbols": ["O", "O", "O", "O", "O", "O", "O", "O", "O", "O", "O", "O", "Ta", "Nb", "Nb", "Ta", "K", "K", "K", "K"], "cell": [[5.634, 0.0, 0.0], [0.0, 5.634, 0.0], [1e-06, 0.0, 7.993595]], "positions": [[1.407708, 1.407702, 7.993589], [4.226297, 1.407706, 6e-06], [1.407704, 4.226294, 7.993589], [4.226293, 4.226298, 6e-06], [2e-06, 1e-06, 1.996358], [2.816999, 2.817001, 2.00044], [1.409298, 1.409294, 3.996803], [4.224707, 1.409298, 3.996792], [1.409294, 4.224702, 3.996803], [4.224703, 4.224706, 3.996792], [5.634, -1e-06, 5.997237], [2.817002, 2.816999, 5.993155], [0.0, -0.0, 0.0], [2.817, 2.817, -0.0], [1e-06, -0.0, 3.996797], [2.817001, 2.817, 3.996797], [2.816988, 0.0, 1.998404], [1.2e-05, 2.817, 1.998393], [2.817013, -0.0, 5.995191], [-1.1e-05, 2.817, 5.995202]]}}], "superlattice": {"thicknesses_A": {"KTa₀.₅Nb₀.₅O₃": 22.0, "LaSc₀.₇₅In₀.₂₅O₃": 27.0}, "atoms_held": [1, 3, 6, 8, 11, 14, 17, 20, 23, 26, 29, 31, 34, 36, 39, 42, 45, 48, 51, 53, 56, 59, 63, 66, 70, 73, 76, 79, 82, 85, 89, 92, 95, 98, 102, 105, 108, 111, 115, 118], "structure_before_relaxing_A": {"symbols": ["O", "O", "O", "O", "O", "O", "O", "O", "O", "O", "O", "O", "O", "O", "O", "O", "O", "O", "O", "O", "O", "O", "O", "O", "O", "O", "O", "O", "O", "O", "O", "O", "O", "Ta", "Ta", "Ta", "Nb", "Nb", "Nb", "Nb", "Nb", "Ta", "Ta", "Ta", "K", "K", "K", "K", "K", "K", "K", "K", "K", "K", "K", "O", "O", "O", "O", "O", "O", "O", "O", "O", "O", "O", "O", "O", "O", "O", "O", "O", "O", "O", "O", "O", "O", "O", "O", "O", "O", "O", "O", "O", "O", "O", "O", "O", "O", "O", "O", "O", "O", "O", "In", "In", "In", "Sc", "Sc", "Sc", "Sc", "Sc", "Sc", "Sc", "Sc", "Sc", "Sc", "La", "La", "La", "La", "La", "La", "La", "La", "La", "La", "La", "La", "La"], "cell": [[5.634, 0.0, 0.0], [0.0, 5.634, 0.0], [-0.036518, -0.032162, 48.972151]], "positions": [[1.371189, 1.37554, 48.972145], [1.407708, 1.407702, 7.993589], [1.407709, 1.407702, 15.987184], [4.226298, 1.407706, 7.993601], [4.226299, 1.407706, 15.987196], [1.371185, 4.194132, 48.972145], [1.407704, 4.226294, 7.993589], [1.407705, 4.226294, 15.987184], [4.226294, 4.226298, 7.993601], [4.226295, 4.226298, 15.987196], [2e-06, 1e-06, 1.996358], [3e-06, 1e-06, 9.989953], [4e-06, 1e-06, 17.983548], [2.816999, 2.817001, 2.00044], [2.817, 2.817001, 9.994035], [2.817001, 2.817001, 17.98763], [1.409298, 1.409294, 3.996803], [1.409299, 1.409294, 11.990398], [1.4093, 1.409294, 19.983993], [4.224707, 1.409298, 3.996792], [4.224708, 1.409298, 11.990387], [4.224709, 1.409298, 19.983982], [1.409294, 4.224702, 3.996803], [1.409295, 4.224702, 11.990398], [1.409296, 4.224702, 19.983993], [4.224703, 4.224706, 3.996792], [4.224704, 4.224706, 11.990387], [4.224705, 4.224706, 19.983982], [-0.0, -1e-06, 5.997237], [1e-06, -1e-06, 13.990832], [2.817002, 2.816999, 5.993155], [2.817003, 2.816999, 13.98675], [2.817004, 2.816999, 21.980345], [-0.0, 0.0, 0.0], [1e-06, 0.0, 7.993595], [2e-06, 0.0, 15.98719], [2.817001, 2.817, 7.993595], [2.817002, 2.817, 15.98719], [1e-06, 0.0, 3.996797], [2e-06, 0.0, 11.990392], [3e-06, 0.0, 19.983987], [2.817001, 2.817, 3.996797], [2.817002, 2.817, 11.990392], [2.817003, 2.817, 19.983987], [2.816988, 0.0, 1.998404], [2.816989, 0.0, 9.991999], [2.81699, 0.0, 17.985594], [1.2e-05, 2.817, 1.998393], [1.3e-05, 2.817, 9.991988], [1.4e-05, 2.817, 17.985583], [2.817013, 0.0, 5.995191], [2.817014, 0.0, 13.988786], [-1.1e-05, 2.817, 5.995202], [-1e-05, 2.817, 13.988797], [-9e-06, 2.817, 21.982392], [1.149539, 1.706814, 23.600274], [1.138302, 1.696918, 31.904817], [1.127065, 1.687022, 40.20936], [3.918685, 1.146179, 24.526147], [3.907448, 1.136283, 32.83069], [3.896211, 1.126387, 41.135233], [3.921492, 1.148653, 0.467625], [1.709701, 4.482873, 23.590896], [1.698464, 4.472977, 31.895439], [1.687227, 4.463081, 40.199982], [4.478847, 3.922238, 24.516769], [4.46761, 3.912342, 32.821312], [4.456373, 3.902446, 41.125855], [4.481654, 3.924712, 0.458247], [0.546073, 0.154823, 26.179806], [0.534836, 0.144927, 34.484349], [0.523599, 0.135031, 42.788892], [2.269028, 2.970067, 26.138174], [2.257791, 2.960171, 34.442717], [2.246554, 2.950275, 42.74726], [1.146443, 1.660571, 28.648307], [1.135206, 1.650675, 36.95285], [1.123969, 1.640779, 45.257393], [3.961465, 1.144896, 27.779984], [3.950228, 1.135, 36.084527], [3.938991, 1.125104, 44.38907], [1.655684, 4.47426, 28.641603], [1.644447, 4.464364, 36.946146], [1.63321, 4.454468, 45.250689], [4.470706, 3.958584, 27.77328], [4.459469, 3.948688, 36.077823], [4.448232, 3.938792, 44.382366], [5.082313, 5.474229, 21.937238], [5.071076, 5.464333, 30.241781], [5.059839, 5.454437, 38.546324], [5.048602, 5.444541, 46.850867], [3.348121, 2.649089, 30.283413], [3.336884, 2.639193, 38.587956], [3.325647, 2.629297, 46.892499], [-0.002807, -0.002474, 24.058522], [-0.014044, -0.01237, 32.363065], [-0.025281, -0.022266, 40.667608], [2.814193, 2.814526, 24.058522], [2.802956, 2.80463, 32.363065], [2.791719, 2.794734, 40.667608], [2.817, 2.817, 0.0], [-0.008425, -0.007422, 28.210793], [-0.019662, -0.017318, 36.515336], [-0.030899, -0.027214, 44.819879], [2.808575, 2.809578, 28.210793], [2.797338, 2.799682, 36.515336], [2.786101, 2.789786, 44.819879], [2.878831, 5.402651, 26.156259], [2.867594, 5.392755, 34.460802], [2.856357, 5.382859, 42.765345], [5.563579, 2.587496, 26.152564], [5.552342, 2.5776, 34.457107], [5.541105, 2.567704, 42.76165], [2.749555, 0.2264, 21.960785], [2.738318, 0.216504, 30.265328], [2.727081, 0.206608, 38.569871], [2.715844, 0.196712, 46.874414], [0.05357, 3.03166, 30.269023], [0.042333, 3.021764, 38.573566], [0.031096, 3.011868, 46.878109]]}, "structure_after_relaxing_A": {"symbols": ["O", "O", "O", "O", "O", "O", "O", "O", "O", "O", "O", "O", "O", "O", "O", "O", "O", "O", "O", "O", "O", "O", "O", "O", "O", "O", "O", "O", "O", "O", "O", "O", "O", "Ta", "Ta", "Ta", "Nb", "Nb", "Nb", "Nb", "Nb", "Ta", "Ta", "Ta", "K", "K", "K", "K", "K", "K", "K", "K", "K", "K", "K", "O", "O", "O", "O", "O", "O", "O", "O", "O", "O", "O", "O", "O", "O", "O", "O", "O", "O", "O", "O", "O", "O", "O", "O", "O", "O", "O", "O", "O", "O", "O", "O", "O", "O", "O", "O", "O", "O", "O", "In", "In", "In", "Sc", "Sc", "Sc", "Sc", "Sc", "Sc", "Sc", "Sc", "Sc", "Sc", "La", "La", "La", "La", "La", "La", "La", "La", "La", "La", "La", "La", "La"], "cell": [[5.634, 0.0, 0.0], [0.0, 5.634, 0.0], [-0.036518, -0.032162, 48.972151]], "positions": [[1.21629, 1.451833, 48.509163], [1.407708, 1.407702, 7.993589], [1.405187, 1.386559, 15.964909], [4.226298, 1.407706, 7.993601], [4.221937, 1.38942, 16.007947], [1.443031, 4.3637, 48.49926], [1.407704, 4.226294, 7.993589], [1.396951, 4.205701, 15.961416], [4.226294, 4.226298, 7.993601], [4.220732, 4.206883, 16.005079], [0.136691, 0.013074, 1.928891], [3e-06, 1e-06, 9.989953], [0.059405, -0.015234, 17.976963], [2.719337, 2.842746, 2.050279], [2.817, 2.817001, 9.994035], [2.727834, 2.812281, 17.980315], [1.400778, 1.422193, 4.031305], [1.409299, 1.409294, 11.990398], [1.427756, 1.387512, 20.126595], [4.235976, 1.424622, 3.957202], [4.224708, 1.409298, 11.990387], [4.192157, 1.388686, 19.860643], [1.406261, 4.255447, 4.032687], [1.409295, 4.224702, 11.990398], [1.465963, 4.291327, 20.145127], [4.236664, 4.258035, 3.959861], [4.224704, 4.224706, 11.990387], [4.231823, 4.217634, 19.87702], [-0.014217, 0.004855, 5.991672], [1e-06, -1e-06, 13.990832], [2.830887, 2.828892, 6.010659], [2.817003, 2.816999, 13.98675], [3.032593, 2.720523, 21.901505], [-0.04304, 0.019551, 0.006494], [1e-06, 0.0, 7.993595], [-0.003104, 0.076715, 15.978644], [2.817001, 2.817, 7.993595], [2.802579, 2.89703, 15.984823], [0.025093, -0.060296, 4.032967], [2e-06, 0.0, 11.990392], [-0.041805, 0.099855, 19.978198], [2.823135, 2.753074, 3.953804], [2.817002, 2.817, 11.990392], [2.826159, 2.928425, 19.991503], [2.84177, -0.024269, 1.997891], [2.816989, 0.0, 9.991999], [2.801214, 0.047295, 17.952718], [-0.015293, 2.795218, 1.997844], [1.3e-05, 2.817, 9.991988], [-0.007599, 2.859446, 17.96259], [2.826313, -0.01077, 6.001538], [2.817014, 0.0, 13.988786], [0.000422, 2.802583, 6.001237], [-1e-05, 2.817, 13.988797], [0.021365, 2.920696, 22.064764], [1.281336, 1.590964, 23.796239], [1.138302, 1.696918, 31.904817], [1.124167, 1.687799, 40.213536], [3.956369, 1.107693, 24.355201], [3.907448, 1.136283, 32.83069], [3.894034, 1.128261, 41.14673], [4.131946, 1.248556, -0.022879], [1.853457, 4.550373, 23.744071], [1.698464, 4.472977, 31.895439], [1.686288, 4.465389, 40.202716], [4.492629, 3.925413, 24.57004], [4.46761, 3.912342, 32.821312], [4.453201, 3.903834, 41.137357], [4.414403, 4.120765, -0.030677], [0.546216, 0.1255, 26.219829], [0.534836, 0.144927, 34.484349], [0.506616, 0.129674, 42.78488], [2.311952, 2.960725, 26.163283], [2.257791, 2.960171, 34.442717], [2.248102, 2.950336, 42.73752], [1.16384, 1.65615, 28.652813], [1.135206, 1.650675, 36.95285], [1.068048, 1.677416, 45.202011], [3.977481, 1.139248, 27.769073], [3.950228, 1.135, 36.084527], [3.898432, 1.081014, 44.443832], [1.6729, 4.467096, 28.654677], [1.644447, 4.464364, 36.946146], [1.670079, 4.496445, 45.203859], [4.501617, 3.938022, 27.794149], [4.459469, 3.948688, 36.077823], [4.477107, 3.899993, 44.44745], [5.300315, 5.618892, 21.886469], [5.074659, 5.463789, 30.250236], [5.059839, 5.454437, 38.546324], [5.179048, 5.522739, 46.871253], [3.358935, 2.643103, 30.293157], [3.336884, 2.639193, 38.587956], [3.208312, 2.669821, 46.838835], [0.055792, -0.063914, 24.098712], [-0.014044, -0.01237, 32.363065], [-0.031338, -0.02238, 40.663044], [2.804765, 2.805426, 24.119817], [2.802956, 2.80463, 32.363065], [2.791605, 2.795367, 40.662608], [2.823313, 2.851975, -0.028418], [0.00222, -0.017282, 28.222534], [-0.019662, -0.017318, 36.515336], [-0.015014, -0.038032, 44.810652], [2.835286, 2.809713, 28.226052], [2.797338, 2.799682, 36.515336], [2.752834, 2.782171, 44.805832], [2.896027, 5.413307, 26.129669], [2.867594, 5.392755, 34.460802], [2.846741, 5.379149, 42.770249], [5.606744, 2.570781, 26.160696], [5.552342, 2.5776, 34.457107], [5.538712, 2.562249, 42.76962], [2.78487, 0.22934, 22.159776], [2.743584, 0.214927, 30.267797], [2.727081, 0.206608, 38.569871], [2.758813, 0.151099, 46.867185], [0.064054, 3.030371, 30.264108], [0.042333, 3.021764, 38.573566], [-0.051818, 2.940547, 46.874351]]}}, "run_times": ["r²SCAN relaxation of a strained layer in the DFT code, 4 runs (20 atoms): 38 to 114 s each on 16 vCPUs (Intel Xeon).", "r²SCAN bands and permittivity of a strained layer in the DFT code, 2 runs (20 atoms): 45 to 135 s each on 16 vCPUs (AMD EPYC, Intel Xeon).", "r²SCAN, HSE06, dielectric-dependent hybrid and spin–orbit levels of a strained layer in the DFT code, 2 runs (20 atoms): 85 to 241 s each on 16 vCPUs (Intel Xeon).", "r²SCAN relaxation of the superlattice (120 atoms): 335 s on 16 vCPUs (Intel Xeon)."]}